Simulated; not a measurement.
{"formula": "Ag5Ga3", "space_group": "Immm", "property": "orbital make-up of the electronic states", "method": {"name": "r²SCAN, with Löwdin's projections of the states", "program": "our DFT code", "known_error": "In our tests on 61 crystals, our DFT code and VASP agreed within 0.05 eV on a centre and 1 point on a share nine times in ten, but another choice of orbitals often changes a share by 10 to 60% of itself, and typically moves a centre by 0.1 eV, or by 0.3 for an early metal's d and 0.7 for a metal's p."}, "notes": ["Our DFT code projects the states on free atoms' orbitals, made orthogonal by Löwdin's method, and our own script averages over energy, so counts and shares are approximate.", "A shell's centre is the mean energy of the middle 80% of its filled states, over all its element's atoms, and its marks are the means around their 10% and 90% points. Its count includes its share of the bonds, so a formally empty shell has one too.", "Energies are from the Fermi level, and states are counted down to −12 eV, or −17 for Ga 4s and Ga 4p. A shell may have gaps between its marks, so its centre is a mean and needn't be a level. Weight in a distant band can pull a mark far out, and the centre too.", "Densities of states are of both spins, and are converged to about 5%, except beside narrow peaks and in dips. Those at the Fermi level are averaged over about 0.1 eV, so beside a steep edge they take in its tail.", "The rest of the states lies in shells that aren't named, such as most elements' outer s, or in no orbital, as between the atoms. Most metals' empty p shells aren't projected on, so their neighbours' counts and shares take in part of that weight."], "structure": {"cell": {"a": 4.584, "b": 4.928, "c": 12.142}, "sites": [["Ag", "2a", 0, 0, 0], ["Ag", "4i", 0, 0, 0.2436], ["Ag", "4j", 0.5, 0, 0.3799], ["Ga", "2c", 0.5, 0.5, 0], ["Ga", "4j", 0.5, 0, 0.128]], "relaxed_in": "r²SCAN", "starting_structure": "a calculated one from the Alexandria database"}, "values": {"filled_shells": {"Ag 4d": {"electrons_per_atom": 9.8, "centre_eV": -5.27, "lower_mark_eV": -6.5, "upper_mark_eV": -4.0}, "Ga 4s": {"electrons_per_atom": 1.4, "centre_eV": -6.18, "lower_mark_eV": -9.5, "upper_mark_eV": -1.2}, "Ga 4p": {"electrons_per_atom": 2.4, "centre_eV": -3.71, "lower_mark_eV": -7.6, "upper_mark_eV": -0.7}}, "states_at_the_fermi_level_per_eV_per_atom": 0.21, "mean_states_per_eV_per_atom_in_ranges_from_the_fermi_level": {"−1.5 to 0 eV": 0.28, "−0.3 to 0 eV": 0.23, "0 to 0.3 eV": 0.23, "0 to 1.5 eV": 0.29}, "shares_at_the_fermi_level_percent": {"Ga 4p": 53, "Ga 4s": 13, "Ag 4d": 12, "the rest": 22}, "states_at_the_fermi_level_per_eV_per_atom_of_its_element": {"Ag 4d": 0.04, "Ga 4s": 0.075, "Ga 4p": 0.31}}, "ground_state": {"method": "r²SCAN", "program": "our DFT code", "energy_above_hull_meV_per_atom": 60, "magnetic_order": "none"}, "notes_on_the_results": {"notes": ["Within 1.5 eV of the Fermi level the density of states, per eV and atom and averaged over about 0.1 eV, is highest (0.36) at +1.05 eV. Within 1.5 eV of the Fermi level it is lowest (0.21) at −0.05 eV.", "The remaining notes are on the crystal's structure and ground state.", "Another structure of this formula, one from Alexandria in space group Pmm2, lies 7 meV per atom below the crystal."]}, "run_times": {"this_property": ["Our DFT code, r²SCAN single point with density of states (8 atoms, 8×8×8 k-mesh, 15×15×15 k-mesh for the density of states): 23 s on 16 vCPUs (Intel Xeon)."]}}